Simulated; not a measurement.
{"formula": "Sr5PbTe6", "space_group": "C2/m", "property": "electric field gradients and quadrupole couplings", "method": {"name": "r²SCAN+rVV10", "program": "dft", "known_error": "In our tests on 74 crystals, 83 quadrupole couplings of various elements lay typically 10% from the measured ones, and within 25% four times in five, though small ones can be far off."}, "notes": ["The gradients are for atoms at rest. Vzz is the tensor's principal value of largest size. A coupling is the size of eQVzz/h, for the isotope's tabulated quadrupole moment Q (Stone, IAEA, INDC(NDS)-0833, 2021). A site's number counts its element's sites in the structure's order.", "Spin–orbit coupling is left out, which can move the gradients at and beside Pb and Te. In our tests it moved some heavy elements' by next to nothing, and Bi's in Bi₂Se₃ by over half.", "We haven't compared a gradient at Pb with measurement, so the known error doesn't cover it.", "The remaining notes are on the crystal's structure and ground state.", "The gap in r²SCAN+rVV10 is typically 20 to 30% too narrow, by our tests.", "With spin–orbit coupling a gap in r²SCAN+rVV10 is usually too narrow, so it needn't be nearer the real one than the gap without."], "caution": "Some of these results are doubtful; see the notes after them.", "structure": {"cell": {"a": 8.137, "b": 14.092, "c": 8.136, "beta": 109.47}, "sites": [["Sr", "2a", 0, 0, 0], ["Sr", "4g", 0, 0.3337, 0], ["Sr", "4h", 0, 0.1668, 0.5], ["Pb", "2d", 0, 0.5, 0.5], ["Te", "4i", 0.2521, 0, 0.7481], ["Te", "8j", 0.2481, 0.3347, 0.7484]], "relaxed_in": "r²SCAN+rVV10", "starting_structure": "a calculated one from the Alexandria database"}, "values": {"sites": {"Sr1": {"Vzz_1e21_V_per_m2": 0.97, "asymmetry": 0.22, "Vzz_axis": "towards a neighbouring Te", "isotope": "87Sr", "quadrupole_coupling_size_MHz": 7.14, "highest_NQR_line_MHz": 1.19}, "Sr2": {"Vzz_1e21_V_per_m2": -0.5, "asymmetry": 0.01, "Vzz_axis": "towards a neighbouring Te", "isotope": "87Sr", "quadrupole_coupling_size_MHz": 3.67, "highest_NQR_line_MHz": 0.612}, "Sr3": {"Vzz_1e21_V_per_m2": 0.093, "asymmetry": 0.17, "Vzz_axis": "at 53° to its shortest bond (to Te)", "isotope": "87Sr", "quadrupole_coupling_size_MHz": 0.684, "highest_NQR_line_MHz": 0.114}, "Pb": {"Vzz_1e21_V_per_m2": -0.1, "asymmetry": 0.99}, "Te1": {"Vzz_1e21_V_per_m2": 10.9, "asymmetry": 0.03}, "Te2": {"Vzz_1e21_V_per_m2": 10.9, "asymmetry": 0.01}}}, "ground_state": {"method": "r²SCAN+rVV10", "program": "dft", "energy_above_hull_meV_per_atom": 10, "magnetic_order": "none"}, "notes_on_the_results": {"notes": ["Where the asymmetry is near 1, Vzz's sign and axis say little."]}, "run_times": {"this_property": ["r²SCAN+rVV10 single point with electric field gradients (12 atoms, 100 k-points): 11 s on 16 vCPUs (Intel Xeon)."]}}